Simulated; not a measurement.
{"formula": "LiGdPo2", "space_group": "R-3m", "property": "effective masses", "method": {"name": "r²SCAN+rVV10 without spin–orbit coupling or phonons, as the bare bands' conductivity masses, averaged over each edge's carriers at 300 K", "program": "The DFT code and BoltzTraP2 26.3.1", "known_error": "We have no test on magnets, whose masses depend strongly on the functional."}, "notes": ["A carrier's mass is the harmonic mean over directions.", "The distance to the next band is the least at one k-point, among the states within 0.1 eV of the edge.", "The masses are averaged over magnetic domains.", "The moments are held in their order, which a real crystal may have lost at 300 K. Another order, even of nearly the same energy, can halve or double a heavy mass.", "The remaining notes are on the crystal's structure and ground state.", "Nearly all the compounds of Po from which the hull is built are copies of like elements' compounds, so a missing competing phase is likelier than usual.", "The ground state's two gaps alone don't show whether spin–orbit coupling has inverted the bands.", "Without spin–orbit coupling, the gap in r²SCAN+rVV10 of a compound of Pb, Bi or Po can be far wider than the real one, as it is in PbTe and Bi₂Te₃.", "With spin–orbit coupling a gap in r²SCAN+rVV10 is usually too narrow, unless the bands are inverted, so it needn't be nearer the real one than the gap without.", "r²SCAN+rVV10 can choose the wrong magnetic order, or give one to a crystal that really has none."], "caution": "Some of these results are doubtful; see the notes after them.", "structure": {"cell": {"a": 4.455, "c": 21.618}, "sites": [["Li", "3a", 0, 0, 0], ["Gd", "3b", 0, 0, 0.5], ["Po", "6c", 0, 0, 0.2532]], "relaxed_in": "r²SCAN+rVV10", "starting_structure": "a guess, made by putting other elements into another crystal's structure, with its cell estimated from like compounds, by learned potentials and a fit to DFT's volumes"}, "values": {"electron_mass_mₑ": 0.46, "electron_masses_by_direction_mₑ": {"in the ab plane": 0.41, "along c": 0.59}, "electron_density_of_states_mass_mₑ": 0.76, "effective_density_of_conduction_states_at_300_K_per_cm3": 1.7e+19, "distance_to_the_next_conduction_band_of_its_spin_eV": 0.33, "hole_mass_mₑ": 0.52, "hole_masses_by_direction_mₑ": {"in the ab plane": 1.2, "along c": 0.25}, "hole_density_of_states_mass_mₑ": 1.2, "effective_density_of_valence_states_at_300_K_per_cm3": 3.2e+19, "distance_to_the_next_valence_band_of_its_spin_eV": 0.0}, "ground_state": {"method": "r²SCAN+rVV10", "program": "dft", "energy_above_hull_meV_per_atom": 0, "magnetic_order": "antiferromagnetic"}, "notes_on_the_results": {"notes": ["Spin–orbit coupling, which is left out, takes much of r²SCAN+rVV10's gap, so the real masses may be far from these, and even several times lighter.", "The magnetic cell is twice as large as the crystal's primitive cell. That folds the bands, so the next band can be the same one, brought from another wavevector."]}, "run_times": {"this_property": ["r²SCAN+rVV10 single point with band energies, 6 runs (8 atoms, 196 k-points, spin-polarised): from 33 s (bands at 28 k-points) to 92 s (bands at 320 k-points) on 16 vCPUs (Intel Xeon), summing to 6.6 min.", "BoltzTraP2, band interpolation and Boltzmann transport (8 atoms, 14 bands, 601 irreducible k-points): 51 s on 4 vCPUs (AMD EPYC).", "Together these used 1.8 vCPU-hours."]}}